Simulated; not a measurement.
{"material": "amorphous SiO₂/largely crystalline HfO₂ with an oxide layer of 50% Sr and 50% Y", "family": "dipole layers between amorphous silica and largely crystalline hafnia", "design": {"dopant": "Sr", "codopant": "Y", "share": 50}, "added_cations_1e14_per_cm2": {"Sr": 3.63, "Y": 3.63}, "method": "Learned potentials made this structure. NEP89 quenched the two films, and PET-MAD relaxed them, and then, with every mass set to 25 u, melted the middle of the stack at 5000 K, held it at 3200 K for 4.5 ps, cooled it to 1400 K in 9 ps and then to 100 K, and relaxed it. r²SCAN at 500 eV (PAW, Γ point, dipole correction) then relaxed it for up to 12 steps, towards 0.12 eV/Å. Atoms tagged 0 stayed where the potentials put them, and those tagged 2 moved as one body. The undoped stacks' and crystalline oxides' values were calculated beforehand in the DFT code, with the same PAW files. A threshold shift is the vacuum step of a blank, which is the same stack with a layer of HfO₂, less this stack's.", "check_against_measurements": "This method missed its check: for six elements, differences between mean shifts were 0.32 V off, where 0.25 was allowed and predicting no change gives 0.44. That supports a large change's direction, and not its size. The other quantities are unchecked. Measured with Sr alone, in other stacks: the most negative of five caps of unknown dose (Kirsch et al., Applied Physics Letters, 2008), whose shifts were 0.25 to 0.6 V in size (Sivasubramani et al., VLSI Symposium 2007). Measured with Y alone, in other stacks: −0.14 V for 0.1 nm of its oxide, and −0.22 V for 0.7 nm (Zheng et al., IEEE Transactions on Electron Devices, 2022).", "limits": "There is no silicon channel, gate metal or fixed charge, and the layer was put at the interface by hand. The potentials have no explicit long-range electrostatics. PET-MAD's energies favour large dipoles more than r²SCAN's do, so it probably exaggerates differences between layers. The slab's free faces can set its gap. The melt's height is fixed by an assumed volume for each oxide, which the added thickness mostly repeats.", "note": "This is one small glass. Its step scatters from glass to glass by 0.6 to 1.2 V, depending on the layer, so only the mean of many is a prediction. A state's shares are as the DFT code divides it among the atoms, and another division would give other shares.", "zero_of_the_shifts": "The blank only adds HfO₂ to HfO₂, which should shift nothing, yet its vacuum step lies 0.26 ± 0.05 V from that of the stack with no layer, for an unknown cause. So the zero of these shifts is unsure by about that much, and those from the blank were mostly more negative than the measured ones.", "threshold_shift_of_all_cells_V": {"mean": -0.611, "standard_error": 0.078, "cells": 128, "mean_from_the_stack_with_no_layer": -0.346}, "r2SCAN": {"vacuum_step_hafnia_less_silica_eV": -1.761, "slab_gap_eV": 3.861, "highest_filled_state_shares": {"Si": 0.05, "O": 0.94, "Hf": 0.0, "Y": 0.0, "Sr": 0.01}, "lowest_empty_state_shares": {"Si": 0.0, "O": 0.39, "Hf": 0.61, "Y": 0.0, "Sr": 0.0}, "threshold_shift_V": 0.161, "largest_force_left_eV_per_angstrom": 0.531, "dopants": {"Sr": {"effective_coordination_number": 4.31, "oxygen_bond_angstrom": 2.49, "share_of_its_oxygens_on_Si": 0.35, "share_of_its_oxygens_on_Hf": 0.71}, "Y": {"effective_coordination_number": 4.9, "oxygen_bond_angstrom": 2.237, "share_of_its_oxygens_on_Si": 0.44, "share_of_its_oxygens_on_Hf": 0.44}}, "Si_O_Si_bridges": 43, "oxygens_on_one_Si": 10, "O_O_bonds": 0}, "structure_from_the_learned_potentials": {"cell_angstrom": [10.5, 10.5, 29.0], "elements": "Si Si Si Si O Si O O O O O O O O Si O Si O O O O Si Si O Si O Si Si O Si O Si O O Si O O Si Si O Si O O O Si O Si O O O O O O O O Si O O O Si O O O O O O Si O O O Si O O O O Hf Hf Hf O O Hf O Hf O Hf O O Hf O O Hf Hf O O Hf Hf O O Hf Hf O O O O Hf O O Hf O Hf O O Hf O O O O O O O Hf O O O O Hf Hf O O O O O Hf Hf O O O O O O O O Hf Hf Y O O O O O O Y Sr O Y O Sr O O Sr Sr Y", "tags": "101101010100101010011001100100000010100100011100110111110010110101011110122222222111122111122121111111221112212121212212111211212211122212122222111111111111111111", "positions_angstrom": [[5.237, 10.118, 11.647], [0.029, 0.477, 6.154], [5.535, 2.735, 11.847], [1.474, 0.87, 9.827], [0.359, 4.674, 5.515], [5.765, 10.01, 16.427], [9.82, 3.483, 7.537], [9.009, 0.45, 12.42], [0.684, 6.24, 7.725], [5.956, 0.298, 15.036], [0.181, 1.954, 5.503], [3.672, 9.9, 7.807], [0.037, 7.01, 10.274], [10.15, 7.222, 5.526], [4.626, 3.915, 9.414], [7.643, 7.976, 5.604], [10.394, 5.892, 9.115], [6.54, 6.491, 7.402], [8.519, 3.264, 5.234], [4.947, 10.258, 10.073], [3.496, 6.388, 11.862], [5.299, 6.483, 8.414], [2.772, 0.63, 7.205], [4.576, 3.908, 12.442], [8.458, 9.763, 11.482], [7.267, 3.893, 7.457], [9.726, 9.904, 8.675], [3.287, 4.728, 11.794], [4.418, 3.445, 7.906], [9.18, 8.419, 6.031], [9.658, 9.838, 5.355], [4.358, 3.107, 6.335], [4.987, 6.878, 5.323], [2.139, 1.494, 8.433], [10.052, 3.291, 10.553], [1.559, 10.446, 6.363], [6.824, 9.685, 11.903], [0.732, 6.16, 6.095], [6.57, 6.749, 5.814], [5.283, 7.997, 8.96], [3.713, 6.039, 5.986], [9.44, 8.628, 7.65], [3.912, 6.239, 7.59], [5.467, 2.796, 10.235], [4.177, 9.158, 9.16], [4.185, 8.991, 12.256], [8.556, 4.02, 8.411], [9.779, 0.637, 7.599], [5.241, 1.15, 12.316], [10.193, 6.236, 12.999], [2.232, 6.563, 5.593], [0.274, 1.897, 10.249], [5.48, 5.312, 9.497], [9.241, 8.422, 11.975], [8.565, 3.251, 9.829], [10.492, 7.377, 11.872], [7.074, 5.351, 5.164], [8.817, 5.601, 8.734], [9.904, 3.405, 12.139], [9.993, 3.36, 5.926], [0.382, 4.522, 9.869], [2.358, 0.698, 11.121], [3.708, 4.437, 5.638], [0.677, 9.968, 9.401], [3.584, 1.677, 6.246], [2.078, 4.313, 12.736], [7.146, 3.866, 5.832], [3.256, 4.24, 10.234], [3.016, 8.38, 10.013], [8.599, 9.944, 9.862], [3.043, 7.963, 11.583], [5.812, 2.971, 5.602], [2.306, 1.719, 17.949], [0.685, 6.697, 23.784], [7.689, 6.697, 23.777], [4.188, 0.078, 22.306], [5.937, 2.743, 23.407], [7.688, 0.08, 22.308], [5.938, 4.213, 22.014], [9.44, 6.742, 21.821], [9.437, 2.742, 23.413], [7.762, 0.378, 20.149], [5.701, 7.608, 19.906], [7.69, 5.333, 20.211], [0.729, 0.803, 17.099], [5.939, 6.741, 21.821], [9.438, 4.214, 22.022], [2.69, 7.894, 16.469], [4.71, 2.779, 19.413], [7.784, 7.985, 20.075], [8.023, 9.36, 18.579], [7.688, 5.328, 22.304], [7.684, 3.89, 23.834], [3.672, 8.012, 19.602], [0.688, 5.33, 22.309], [0.673, 4.354, 17.973], [2.55, 4.233, 18.828], [0.542, 2.917, 19.84], [2.464, 6.277, 19.671], [2.48, 2.356, 19.824], [0.597, 5.475, 20.124], [6.07, 4.125, 17.254], [2.434, 1.494, 21.824], [2.437, 9.466, 22.023], [9.326, 1.818, 19.572], [0.953, 7.946, 19.954], [0.889, 0.381, 20.164], [0.686, 0.08, 22.309], [5.94, 1.49, 21.823], [6.071, 4.45, 19.249], [2.434, 6.745, 21.825], [7.948, 5.468, 15.279], [4.188, 5.329, 22.305], [9.403, 5.336, 18.035], [4.189, 6.695, 23.779], [4.534, 8.93, 16.416], [9.437, 9.465, 22.017], [4.188, 3.888, 23.832], [4.394, 5.517, 20.229], [5.938, 9.463, 22.017], [5.784, 0.997, 19.539], [7.554, 2.765, 19.112], [9.393, 8.005, 18.14], [0.687, 1.448, 23.784], [1.926, 6.588, 17.786], [9.388, 6.682, 19.661], [2.438, 2.742, 23.409], [10.074, 2.646, 17.567], [7.686, 9.139, 23.834], [0.684, 9.14, 23.835], [0.747, 4.743, 15.992], [6.004, 6.413, 18.429], [2.137, 9.412, 19.569], [2.436, 7.993, 23.411], [4.188, 9.137, 23.833], [0.688, 3.89, 23.837], [7.141, 9.116, 16.731], [7.688, 1.448, 23.783], [3.897, 0.359, 20.157], [4.187, 1.446, 23.778], [2.438, 4.215, 22.02], [9.437, 1.494, 21.827], [5.938, 7.991, 23.407], [9.437, 7.992, 23.407], [8.199, 3.733, 16.731], [1.779, 9.552, 17.592], [9.412, 0.327, 18.143], [5.956, 9.438, 19.122], [1.246, 7.789, 15.213], [5.615, 0.813, 17.496], [0.999, 0.988, 15.276], [7.4, 1.181, 13.722], [0.915, 1.543, 12.912], [8.412, 2.723, 14.825], [1.713, 5.775, 14.328], [3.546, 6.364, 15.444], [9.642, 7.031, 16.041], [6.956, 3.028, 12.541], [1.513, 8.003, 12.193], [4.202, 2.683, 16.798], [5.86, 6.574, 16.092], [8.52, 4.425, 13.427]]}, "structure_after_r2SCAN": {"cell_angstrom": [10.5, 10.5, 29.0], "elements": "Si Si Si Si O Si O O O O O O O O Si O Si O O O O Si Si O Si O Si Si O Si O Si O O Si O O Si Si O Si O O O Si O Si O O O O O O O O Si O O O Si O O O O O O Si O O O Si O O O O Hf Hf Hf O O Hf O Hf O Hf O O Hf O O Hf Hf O O Hf Hf O O Hf Hf O O O O Hf O O Hf O Hf O O Hf O O O O O O O Hf O O O O Hf Hf O O O O O Hf Hf O O O O O O O O Hf Hf Y O O O O O O Y Sr O Y O Sr O O Sr Sr Y", "tags": "101101010100101010011001100100000010100100011100110111110010110101011110122222222111122111122121111111221112212121212212111211212211122212122222111111111111111111", "positions_angstrom": [[5.346, 10.113, 11.56], [0.029, 0.477, 6.154], [5.654, 2.705, 11.854], [1.47, 0.886, 9.826], [0.359, 4.674, 5.515], [5.406, 11.145, 15.979], [9.82, 3.483, 7.537], [8.798, 0.639, 12.373], [0.684, 6.24, 7.725], [5.619, 1.632, 14.724], [0.181, 1.954, 5.503], [3.672, 9.9, 7.807], [-0.003, 7.129, 10.17], [10.15, 7.222, 5.526], [4.639, 3.904, 9.426], [7.643, 7.976, 5.604], [10.383, 5.923, 9.095], [6.54, 6.491, 7.402], [8.519, 3.264, 5.234], [4.983, 10.276, 10.005], [3.624, 6.406, 11.878], [5.299, 6.483, 8.414], [2.772, 0.63, 7.205], [4.644, 3.86, 12.454], [8.429, 9.901, 11.446], [7.267, 3.893, 7.457], [9.726, 9.904, 8.675], [3.385, 4.728, 11.85], [4.418, 3.445, 7.906], [9.18, 8.419, 6.031], [9.658, 9.838, 5.355], [4.358, 3.107, 6.335], [4.987, 6.878, 5.323], [2.139, 1.494, 8.433], [10.051, 3.347, 10.557], [1.559, 10.446, 6.363], [6.854, 9.487, 11.754], [0.732, 6.16, 6.095], [6.57, 6.749, 5.814], [5.332, 8.0, 8.946], [3.713, 6.039, 5.986], [9.44, 8.628, 7.65], [3.912, 6.239, 7.59], [5.522, 2.824, 10.237], [4.23, 9.163, 9.121], [4.284, 8.988, 12.201], [8.556, 4.02, 8.411], [9.779, 0.637, 7.599], [5.392, 1.109, 12.188], [10.206, 6.454, 12.863], [2.232, 6.563, 5.593], [0.307, 1.959, 10.279], [5.475, 5.318, 9.5], [9.437, 8.712, 11.929], [8.575, 3.262, 9.828], [10.547, 7.565, 11.73], [7.074, 5.351, 5.164], [8.817, 5.601, 8.734], [9.901, 3.54, 12.132], [9.993, 3.36, 5.926], [0.382, 4.589, 9.886], [2.336, 0.68, 11.123], [3.708, 4.437, 5.638], [0.671, 9.985, 9.408], [3.584, 1.677, 6.246], [2.202, 4.449, 12.881], [7.146, 3.866, 5.832], [3.285, 4.24, 10.29], [3.075, 8.357, 9.954], [8.586, 10.035, 9.821], [3.174, 7.965, 11.511], [5.812, 2.971, 5.602], [1.874, 2.75, 17.405], [0.395, 7.605, 23.343], [7.399, 7.605, 23.336], [3.898, 0.986, 21.865], [5.648, 3.651, 22.966], [7.398, 0.988, 21.867], [5.648, 5.121, 21.573], [9.15, 7.65, 21.38], [9.147, 3.65, 22.972], [7.448, 1.254, 19.733], [5.427, 8.537, 19.47], [7.393, 6.23, 19.755], [0.292, 1.574, 16.774], [5.649, 7.649, 21.38], [9.149, 5.122, 21.582], [2.561, 8.734, 16.008], [4.39, 3.699, 19.06], [7.524, 8.892, 19.633], [7.708, 10.234, 18.116], [7.398, 6.236, 21.863], [7.394, 4.798, 23.393], [3.388, 8.908, 19.248], [0.398, 6.238, 21.868], [0.423, 5.033, 17.676], [2.286, 5.115, 18.498], [0.274, 3.748, 19.486], [2.186, 7.118, 19.232], [2.239, 3.167, 19.371], [0.318, 6.352, 19.698], [5.744, 5.056, 16.879], [2.145, 2.402, 21.383], [2.147, 10.374, 21.582], [8.99, 2.711, 19.218], [0.539, 8.834, 19.447], [0.69, 1.257, 19.723], [0.396, 0.988, 21.869], [5.65, 2.398, 21.383], [5.727, 5.375, 18.854], [2.144, 7.652, 21.385], [7.786, 6.188, 14.861], [3.898, 6.237, 21.864], [9.223, 6.155, 17.608], [3.9, 7.603, 23.338], [4.308, 9.937, 15.843], [9.147, 10.373, 21.577], [3.899, 4.796, 23.391], [4.129, 6.439, 19.791], [5.649, 10.37, 21.576], [5.488, 1.936, 19.116], [7.181, 3.62, 18.742], [8.925, 8.782, 17.528], [0.397, 2.356, 23.344], [1.746, 7.543, 17.37], [9.12, 7.579, 19.183], [2.148, 3.65, 22.969], [9.67, 3.432, 17.293], [7.396, 10.047, 23.393], [0.395, 10.048, 23.394], [0.766, 5.382, 15.735], [5.722, 7.384, 17.968], [1.829, 10.229, 19.115], [2.147, 8.901, 22.97], [3.898, 10.045, 23.392], [0.398, 4.798, 23.396], [6.917, 10.45, 16.177], [7.398, 2.355, 23.342], [3.596, 1.267, 19.711], [3.897, 2.354, 23.338], [2.148, 5.123, 21.58], [9.147, 2.401, 21.386], [5.648, 8.899, 22.966], [9.147, 8.899, 22.966], [7.876, 4.644, 16.483], [1.558, 10.444, 17.138], [9.186, 1.101, 17.922], [5.679, 10.336, 18.61], [1.192, 8.487, 14.722], [5.083, 1.794, 17.152], [-0.167, 1.372, 14.985], [7.734, 1.601, 14.048], [0.904, 1.692, 12.828], [8.349, 3.478, 14.797], [1.744, 6.304, 14.041], [3.471, 7.124, 15.178], [9.616, 7.672, 15.565], [7.059, 3.114, 12.499], [1.625, 7.981, 12.074], [3.882, 3.709, 16.242], [5.774, 7.478, 15.586], [8.452, 4.832, 13.191]]}, "run_times": ["melt and quench of 2 cells with the learned potential PET-MAD, 64 runs (162 atoms): 1,998 to 7,492 s each on 4 vCPUs (AMD EPYC, Intel Xeon).", "r²SCAN relaxation, 128 runs (162 atoms): 122 to 1,138 s each on 16 vCPUs (AMD EPYC, Intel Xeon).", "HSE06 single point, 4 runs (162 atoms): 464 to 1,174 s each on 16 vCPUs (AMD EPYC, Intel Xeon)."]}